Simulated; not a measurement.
{"formula": "La5AsTe4", "space_group": "I4/mmm", "property": "band gap", "method": {"name": "HSE06, without phonons or spin–orbit coupling", "program": "dft", "known_error": "In our tests HSE06 closed several narrow gaps, of up to 0.3 eV, and an optical one of 0.75 eV. A zero can also be false where the real crystal has a lower symmetry."}, "notes": ["The calculation keeps the crystal's symmetry, so it could miss a gap that needs orbitals or charges to order, or atoms to pair."], "values": {"band_gap_eV": 0.0, "band_gap_with_spin_orbit_eV": null}, "structure": {"cell": {"a": 4.52, "c": 32.171}, "sites": [["La", "2a", 0, 0, 0], ["La", "4e", 0, 0, 0.2034], ["La", "4e", 0, 0, 0.4073], ["As", "2b", 0, 0, 0.5], ["Te", "4e", 0, 0, 0.101], ["Te", "4e", 0, 0, 0.3042]], "relaxed_in": "r²SCAN+rVV10", "starting_structure": "a calculated one from the Alexandria database"}, "ground_state": {"method": "r²SCAN+rVV10", "program": "dft", "energy_above_hull_meV_per_atom": 22, "band_gap_eV": 0.0, "band_gap_with_spin_orbit_eV": 0.0, "magnetic_order": "none"}, "notes_on_the_results": {"notes": ["HSE06 with spin–orbit coupling wasn't run, since so plain a metal would have no gap with it either."]}, "run_times": {"this_property": ["HSE06 single point with band energies (10 atoms, 49 k-points, bands at 7 k-points): 33 s on 16 vCPUs (AMD EPYC)."]}}